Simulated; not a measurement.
{"formula": "Ta13W3", "space_group": "Amm2", "property": "plasma frequency and Fermi velocity", "method": {"name": "r²SCAN", "program": "The DFT code and BoltzTraP2 26.3.1", "known_error": "In our tests on 28 metals, its plasma frequencies missed the measured ones by 13% in the median and were mostly too high, most of all in the magnets Fe and FeSn, at 1.7 and 2.6 times the measured."}, "notes": ["BoltzTraP2 interpolated the bands from 124 irreducible k-points. The sums over the Fermi surface are at 300 K, without spin–orbit coupling. The plasma frequency is Drude's, unscreened. All electrons are taken to have one mean free path λ, which isn't calculated. Correlations that make electrons heavier are left out."], "structure": {"cell": {"a": 6.529, "b": 9.27, "c": 9.301}, "sites": [["Ta", "2a", 0, 0, 0], ["Ta", "2a", 0, 0, 0.4907], ["Ta", "2b", 0.5, 0, 0.0009], ["Ta", "4c", 0.2528, 0, 0.7435], ["Ta", "4d", 0, 0.244, 0.2454], ["Ta", "4e", 0.5, 0.2445, 0.2459], ["Ta", "8f", 0.2528, 0.2467, 0.4962], ["W", "2b", 0.5, 0, 0.4926], ["W", "4c", 0.2519, 0, 0.2475]], "relaxed_in": "r²SCAN", "starting_structure": "a calculated one from the Alexandria database"}, "values": {"plasma_frequency_eV": 6.95, "rms_fermi_velocity_1e5_m_per_s": 5.54, "resistivity_times_mean_free_path_1e-16_ohm_m2": 5.92, "lowest_plasma_frequency_eV": 6.89, "highest_plasma_frequency_eV": 7.06, "resistivity_times_mean_free_path_along_best_axis_1e-16_ohm_m2": 5.71, "resistivity_times_mean_free_path_along_worst_axis_1e-16_ohm_m2": 6.02}, "ground_state": {"method": "r²SCAN", "program": "dft", "energy_above_hull_meV_per_atom": 23, "magnetic_order": "none"}, "notes_on_the_results": {"notes": ["The plasma frequency is 7.06 eV along a, 6.91 along c and 6.89 along b, with a root mean square of 6.95. On their own k-mesh, these sums have 1.06 states per eV and atom at the Fermi level.", "The resistivity times λ is 5.71 × 10⁻¹⁶ Ω m² along a, 6.02 along c and 6.02 along b, with a harmonic mean of 5.92."]}, "run_times": {"this_property": ["r²SCAN single point with band energies, 3 runs (16 atoms, 144 k-points): from 16 s (bands at 54 k-points) to 73 s (bands at 320 k-points) on 16 vCPUs (AMD EPYC), summing to 2.1 min.", "BoltzTraP2, band interpolation and Boltzmann transport, 2 runs (16 atoms, 18 bands): 8 s (54 irreducible k-points) and 10 s (124 irreducible k-points) on 4 vCPUs (AMD EPYC).", "Together these used 35 vCPU-minutes."]}}